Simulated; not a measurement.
{"formula": "YAl7N8", "space_group": "Cm", "property": "point defect", "of": {"defect": "interstitial H"}, "method": {"name": "HSE06 supercell at one k-point, with the atoms held where r²SCAN left them after a search in PBEsol, and corrected for its size", "program": "VASP 6.6.1, with our DFT code for the band gap and the permittivities, and pydefect 0.10.1 for the correction", "known_error": "Hydrogen's levels were 0.09 eV from measured ones on average in eight semiconductors, though in wide gaps it came out deep where a shallow state is also seen."}, "notes": ["Charges from +1 to −1 were calculated, in a supercell of 64 atoms whose images lie 9.8 Å apart. There, at one mean-value k-point, away from Γ, VASP relaxed twelve defect structures with PBEsol, and then, with r²SCAN, the best at each charge that the defect held. A relaxation stops, often at its first step in the second functional, once it is predicted to gain under 4 meV more in the first or 8 meV in the second, and that gain is counted. One that runs out of steps may have up to 50 meV left. The size correction (after Kumagai and Oba) uses a static permittivity of 8.8 to 10.2 by axis.", "Only its likeliest places were calculated, so a lower one may have been missed. Only the nearest neighbours are listed, so longer bonds may be left out.", "The remaining notes are on the crystal's structure and ground state.", "The gap in r²SCAN is typically 20 to 30% too narrow, by our tests."], "caution": "Some of these results are doubtful; see the notes after them.", "structure": {"cell": {"a": 10.182, "b": 6.377, "c": 7.505, "beta": 132.21}, "sites": [["Y", "2a", 0, 0, 0], ["Al", "2a", 0.0957, 0, 0.6747], ["Al", "2a", 0.5066, 0, 0.017], ["Al", "2a", 0.5782, 0, 0.6701], ["Al", "4b", 0.2526, 0.2555, 0.5069], ["Al", "4b", 0.3453, 0.2474, 0.1841], ["N", "2a", 0.219, 0, 0.0078], ["N", "2a", 0.285, 0, 0.6752], ["N", "2a", 0.7011, 0, 0.0124], ["N", "2a", 0.7467, 0, 0.6391], ["N", "4b", 0.0348, 0.2706, 0.1953], ["N", "4b", 0.4445, 0.2547, 0.5126]], "relaxed_in": "r²SCAN", "starting_structure": "an ordered model of a disordered alloy, made by putting other elements into a structure from the Materials Project or the Crystallography Open Database and relaxing it with the learned potential PET-OMat"}, "values": {"host_band_gap_eV": 4.53, "stable_charges": [1, -1], "transition_levels": [{"charges": "+1/-1", "above_valence_band_eV": 3.06, "below_conduction_band_eV": 1.47}]}, "ground_state": {"method": "r²SCAN", "program": "our DFT code", "energy_above_hull_meV_per_atom": 152, "magnetic_order": "none"}, "notes_on_the_results": {"notes": ["VASP then ran HSE06 on four of the defect's structures and on the perfect cell, with the atoms held. Those are the states that were stable in r²SCAN or might become so, and the hybrid hasn't tested any other charge. The valence-band top is the perfect cell's highest level, moved by r²SCAN's step from its k-point to the true top, and the gap of 4.5 eV is HSE06's by our DFT code.", "As the Fermi level rises through the gap, the defect's charge goes from +1 to −1. (+1/−1) lies 3.06 eV above the valence-band top and 1.47 eV below the conduction-band bottom. It takes more than one electron at once (negative U), and there the charge 0 lies 1.33 eV higher.", "Counting from the valence-band top, the study from r²SCAN's energies, in the same gap, has (+1/−1) at 3.07 eV.", "At a charge of +1, it has 1 N at 1.04 Å. At a charge of −1, it has 2 Al at 1.73 to 1.79 Å and 1 Y at 1.99 Å.", "HSE06 often makes so wide a gap too narrow, by a few tenths of an eV or, in the widest, by over 2 eV, so levels may lie further from one edge or both than is given, and one just inside the true gap may be missed."]}, "run_times": {"this_property": ["Our DFT code, r²SCAN single point (16 atoms, 45 k-points): 6 s on 4 vCPUs (AMD EPYC).", "Our DFT code, HSE06 single point with band energies (16 atoms, 3×3×3 k-mesh, bands at 1 k-point): 25 s on 16 vCPUs (AMD EPYC).", "Our DFT code, r²SCAN single point with band energies (16 atoms, 108 k-points, bands at 4 k-points): 12 s on 4 vCPUs (AMD EPYC).", "Our DFT code, r²SCAN DFPT Γ-point phonons, permittivity and Born charges with their ground state (16 atoms, 45 k-points, 45-point k-mesh for the density and further k-points of its own for the field's response): 26 s on 16 vCPUs (AMD EPYC).", "pydefect, finite-size charge corrections, 22 runs: 1 to 3 s each on 4 vCPUs (AMD EPYC), summing to 46 s.", "Its runs, timed or not, include those on the perfect crystal, and the semilocal search for the defect's structures."]}}